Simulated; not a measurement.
{"material": "amorphous SiO₂/largely crystalline HfO₂ with an oxide layer of 75% Eu and 25% Ga", "family": "dipole layers between amorphous silica and largely crystalline hafnia", "design": {"dopant": "Ga", "codopant": "Eu", "share": 75}, "added_cations_1e14_per_cm2": {"Eu": 5.44, "Ga": 1.81}, "method": "Learned potentials made this structure. NEP89 quenched the two films, and PET-MAD relaxed them, and then, with every mass set to 25 u, melted the middle of the stack at 5000 K, held it at 3200 K for 4.5 ps, cooled it to 1400 K in 9 ps and then to 100 K, and relaxed it. r²SCAN in VASP at 420 eV (PAW, Γ point, dipole correction) then relaxed it for up to 12 steps, towards 0.12 eV/Å. Atoms tagged 0 stayed where the potentials put them, and those tagged 2 moved as one body. A threshold shift is the vacuum step of a blank, which is the same stack with a layer of HfO₂, less this stack's. The learned potential is poor for open 4f shells, so it melted Y in place of Eu, and only the DFT relaxation tells the two apart. There Eu is trivalent, with its 4f electrons held in the core, so their levels are left out of the gap. Our DFT code has no PAW file of Eu, Gd or Yb with 4f in the core, so VASP calculated these cells. The undoped ones are our DFT code's.", "check_against_measurements": "This method missed its check: for six elements, differences between mean shifts were 0.32 V off, where 0.25 was allowed and predicting no change gives 0.44. That supports a large change's direction, and not its size. The other quantities are unchecked. No measured shift was compared for Eu. No measured shift was compared for Ga.", "limits": "There is no silicon channel, gate metal or fixed charge, and the layer was put at the interface by hand. The potentials have no explicit long-range electrostatics. PET-MAD's energies favour large dipoles more than r²SCAN's do, so it probably exaggerates differences between layers. The slab's free faces can set its gap. The melt's height is fixed by an assumed volume for each oxide, which the added thickness mostly repeats.", "note": "This is one small glass. Its step scatters from glass to glass by 0.6 to 1.2 V, depending on the layer, so only the mean of many is a prediction. A state's shares are of its weight inside VASP's PAW spheres, and another division would give other shares.", "zero_of_the_shifts": "The blank only adds HfO₂ to HfO₂, which should shift nothing, yet its vacuum step lies 0.26 ± 0.05 V from that of the stack with no layer, for an unknown cause. So the zero of these shifts is unsure by about that much, and those from the blank were mostly more negative than the measured ones.", "threshold_shift_of_all_cells_V": {"mean": -0.338, "standard_error": 0.074, "cells": 128, "mean_from_the_stack_with_no_layer": -0.073}, "r2SCAN": {"vacuum_step_hafnia_less_silica_eV": -1.291, "slab_gap_eV": 4.107, "highest_filled_state_shares": {"O": 0.9, "Si": 0.0, "Hf": 0.08, "Ga": 0.0, "Eu": 0.02}, "lowest_empty_state_shares": {"O": 0.14, "Si": 0.0, "Hf": 0.86, "Ga": 0.0, "Eu": 0.0}, "threshold_shift_V": 0.025, "largest_force_left_eV_per_angstrom": 0.138, "dopants": {"Eu": {"effective_coordination_number": 5.52, "oxygen_bond_angstrom": 2.328, "share_of_its_oxygens_on_Si": 0.69, "share_of_its_oxygens_on_Hf": 0.48}, "Ga": {"effective_coordination_number": 3.98, "oxygen_bond_angstrom": 1.839, "share_of_its_oxygens_on_Si": 0.5, "share_of_its_oxygens_on_Hf": 0.38}}, "Si_O_Si_bridges": 38, "oxygens_on_one_Si": 20, "O_O_bonds": 0}, "structure_from_the_learned_potentials": {"cell_angstrom": [10.5, 10.5, 29.0], "elements": "O O Si O O O O O O Si Si O Si Si Si O O O Si O O O Si O O O Si Si O O Si O O O Si O Si O O Si O O O O O Si O Si O Si Si O O Si Si Si O O O O O Si O O O O Si Si O O O O Hf O O Hf Hf O O Hf O O O Hf O O O O O O O O O Hf O O O Hf Hf O O Hf O Hf O O Hf O Hf O Hf O O O Hf O Hf Hf O O O O O Hf Hf O Hf Hf Hf Hf O O O O O O Hf O O O O Hf O O O O Ga O O O O Eu O Eu O Eu Eu O O Ga O O Eu Eu", "tags": "01111011100000101111101111100001011011100010001001100011011011101101010121122121111122211211222211222111122221212111122222112112111111221122222211111111111111111111", "positions_angstrom": [[4.499, 5.243, 8.07], [2.216, 2.532, 9.344], [2.259, 5.412, 11.782], [0.603, 5.637, 11.88], [1.71, 9.922, 16.642], [5.368, 9.921, 7.9], [2.893, 5.737, 13.222], [1.506, 10.146, 10.948], [3.449, 1.507, 11.351], [0.792, 3.009, 8.721], [7.914, 2.068, 6.446], [8.447, 5.785, 8.58], [2.76, 0.124, 5.706], [0.438, 2.083, 5.936], [7.562, 6.254, 9.926], [2.792, 8.955, 5.292], [1.512, 3.222, 16.044], [7.894, 7.836, 10.136], [3.123, 2.881, 10.602], [7.956, 5.598, 11.426], [3.867, 9.699, 12.327], [0.823, 3.657, 5.551], [2.796, 9.184, 11.115], [6.126, 1.107, 9.895], [9.72, 8.872, 12.031], [7.823, 2.379, 11.644], [4.117, 0.802, 12.616], [3.788, 9.513, 8.094], [1.086, 4.467, 8.002], [6.609, 2.054, 5.441], [2.963, 7.455, 6.123], [5.967, 5.986, 9.928], [4.731, 3.863, 5.816], [5.698, 1.218, 12.515], [4.53, 5.203, 9.684], [4.02, 1.155, 5.287], [0.169, 3.776, 15.335], [9.472, 10.11, 10.018], [6.724, 6.883, 16.186], [8.201, 5.135, 7.123], [9.337, 1.757, 5.693], [6.716, 5.608, 6.554], [10.235, 1.058, 12.209], [8.079, 3.522, 7.15], [2.84, 0.066, 7.325], [6.01, 0.874, 8.316], [3.262, 5.858, 10.482], [5.057, 2.26, 5.974], [9.622, 5.495, 6.352], [10.478, 10.254, 11.316], [6.872, 1.141, 11.338], [3.342, 8.028, 7.6], [1.396, 0.926, 5.246], [5.08, 5.308, 6.541], [0.11, 10.078, 16.582], [6.893, 5.541, 12.787], [7.493, 1.018, 7.637], [4.493, 3.642, 10.151], [9.349, 3.429, 16.294], [1.676, 6.366, 6.14], [2.215, 3.765, 11.608], [7.147, 7.733, 14.826], [10.138, 3.113, 9.795], [4.261, 6.503, 5.743], [3.571, 9.353, 9.712], [2.303, 7.865, 11.864], [0.707, 5.04, 6.49], [8.475, 9.122, 10.877], [0.707, 1.94, 7.518], [10.306, 5.341, 15.084], [5.08, 1.998, 7.587], [7.37, 10.076, 11.552], [9.225, 4.66, 22.215], [4.556, 10.142, 17.846], [7.329, 9.731, 18.083], [3.974, 2.073, 23.321], [7.474, 2.074, 23.323], [5.662, 2.076, 19.442], [5.723, 6.022, 23.696], [8.154, 5.243, 15.859], [2.201, 0.064, 19.978], [5.818, 4.887, 20.149], [10.077, 0.619, 17.722], [2.271, 7.681, 16.86], [0.47, 8.796, 21.939], [9.226, 3.218, 23.745], [3.973, 8.796, 21.936], [4.296, 4.539, 18.07], [7.575, 2.11, 17.868], [3.978, 6.074, 21.737], [7.918, 4.924, 17.932], [1.7, 7.814, 14.831], [7.468, 8.795, 21.938], [9.218, 9.908, 22.222], [7.472, 6.076, 21.737], [9.219, 0.774, 23.695], [9.237, 4.773, 20.123], [0.418, 6.228, 19.557], [5.721, 9.912, 22.225], [7.478, 3.546, 21.929], [2.223, 3.215, 23.739], [0.363, 0.934, 19.62], [5.728, 10.146, 20.185], [5.637, 3.014, 17.547], [9.06, 7.267, 19.419], [0.474, 6.076, 21.736], [5.726, 4.662, 22.214], [5.722, 0.777, 23.702], [0.47, 7.319, 23.325], [9.23, 10.023, 20.031], [3.972, 7.32, 23.325], [6.721, 9.226, 15.237], [9.218, 8.464, 23.75], [4.097, 8.369, 15.865], [9.369, 3.435, 18.453], [2.311, 5.163, 19.873], [7.504, 5.953, 19.623], [0.472, 2.073, 23.319], [2.221, 6.02, 23.692], [3.976, 3.544, 21.927], [2.222, 0.773, 23.692], [0.47, 0.825, 21.736], [6.114, 7.211, 18.986], [7.369, 0.865, 19.583], [7.468, 7.32, 23.326], [1.2, 7.702, 18.62], [2.212, 4.014, 17.784], [2.221, 9.907, 22.22], [5.507, 8.396, 17.4], [4.224, 5.972, 19.474], [3.841, 7.537, 18.266], [9.08, 2.046, 19.913], [3.541, 2.124, 17.862], [6.468, 4.088, 15.949], [3.979, 0.825, 21.738], [2.221, 8.463, 23.748], [4.119, 0.711, 19.508], [0.268, 4.946, 18.06], [7.469, 0.826, 21.739], [0.474, 3.545, 21.925], [5.719, 8.467, 23.754], [2.225, 4.659, 22.214], [9.222, 6.022, 23.694], [5.724, 3.22, 23.74], [3.646, 1.223, 14.062], [5.636, 4.6, 12.658], [8.95, 8.862, 18.571], [5.59, 1.638, 16.051], [9.793, 8.718, 16.944], [10.454, 3.014, 13.896], [7.909, 1.626, 14.336], [3.514, 0.662, 16.153], [7.887, 4.731, 13.824], [9.717, 3.647, 11.747], [2.37, 5.757, 16.801], [0.169, 7.03, 13.605], [7.657, 0.545, 16.172], [9.965, 0.103, 15.183], [8.664, 7.224, 14.644], [9.64, 1.353, 13.899], [6.402, 7.046, 13.446], [0.886, 2.69, 18.876], [3.602, 7.632, 13.74], [6.223, 2.948, 14.045]]}, "structure_after_r2SCAN": {"cell_angstrom": [10.5, 10.5, 29.0], "elements": "O O Si O O O O O O Si Si O Si Si Si O O O Si O O O Si O O O Si Si O O Si O O O Si O Si O O Si O O O O O Si O Si O Si Si O O Si Si Si O O O O O Si O O O O Si Si O O O O Hf O O Hf Hf O O Hf O O O Hf O O O O O O O O O Hf O O O Hf Hf O O Hf O Hf O O Hf O Hf O Hf O O O Hf O Hf Hf O O O O O Hf Hf O Hf Hf Hf Hf O O O O O O Hf O O O O Hf O O O O Ga O O O O Eu O Eu O Eu Eu O O Ga O O Eu Eu", "tags": "01111011100000101111101111100001011011100010001001100011011011101101010121122121111122211211222211222111122221212111122222112112111111221122222211111111111111111111", "positions_angstrom": [[4.499, 5.243, 8.07], [2.252, 2.567, 9.334], [2.376, 5.376, 11.726], [0.758, 5.674, 11.697], [2.306, 9.995, 16.599], [5.368, 9.921, 7.9], [2.866, 5.778, 13.209], [1.703, 10.231, 11.021], [3.683, 1.51, 11.237], [0.792, 3.009, 8.721], [7.914, 2.068, 6.446], [8.447, 5.785, 8.58], [2.76, 0.124, 5.706], [0.438, 2.083, 5.936], [7.631, 6.371, 9.875], [2.792, 8.955, 5.292], [2.161, 3.383, 15.917], [8.002, 7.956, 10.026], [3.251, 2.879, 10.535], [8.105, 5.75, 11.331], [4.116, 9.737, 12.273], [0.823, 3.657, 5.551], [2.965, 9.238, 11.15], [6.147, 1.16, 9.881], [9.887, 9.009, 11.904], [7.802, 2.567, 11.595], [4.316, 0.851, 12.547], [3.788, 9.513, 8.094], [1.086, 4.467, 8.002], [6.609, 2.054, 5.441], [2.963, 7.455, 6.123], [6.035, 6.095, 9.891], [4.731, 3.863, 5.816], [5.906, 1.219, 12.527], [4.636, 5.252, 9.67], [4.02, 1.155, 5.287], [0.792, 3.882, 15.215], [9.702, 10.174, 9.852], [7.278, 6.962, 16.086], [8.201, 5.135, 7.123], [9.337, 1.757, 5.693], [6.716, 5.608, 6.554], [10.378, 1.232, 12.001], [8.079, 3.522, 7.15], [2.84, 0.066, 7.325], [6.01, 0.874, 8.316], [3.391, 5.9, 10.497], [5.057, 2.26, 5.974], [9.622, 5.495, 6.352], [10.648, 10.379, 11.188], [6.987, 1.237, 11.267], [3.342, 8.028, 7.6], [1.396, 0.926, 5.246], [5.08, 5.308, 6.541], [0.718, 10.154, 16.434], [7.246, 5.764, 12.781], [7.493, 1.018, 7.637], [4.618, 3.69, 10.137], [9.99, 3.488, 16.181], [1.676, 6.366, 6.14], [2.4, 3.742, 11.606], [7.706, 7.878, 14.782], [10.138, 3.114, 9.778], [4.261, 6.503, 5.743], [3.642, 9.336, 9.702], [2.49, 7.933, 11.919], [0.707, 5.04, 6.49], [8.669, 9.227, 10.734], [0.707, 1.94, 7.518], [10.83, 5.428, 14.979], [5.08, 1.998, 7.587], [7.596, 10.22, 11.395], [9.932, 4.809, 22.04], [5.224, 10.28, 17.72], [7.998, 9.886, 18.004], [4.68, 2.223, 23.146], [8.18, 2.224, 23.148], [6.325, 2.203, 19.311], [6.429, 6.172, 23.521], [8.746, 5.359, 15.734], [2.882, 0.212, 19.825], [6.521, 5.025, 19.983], [10.678, 0.734, 17.54], [2.928, 7.817, 16.78], [1.176, 8.946, 21.764], [9.933, 3.367, 23.57], [4.68, 8.945, 21.761], [4.971, 4.69, 17.921], [8.203, 2.297, 17.767], [4.684, 6.224, 21.562], [8.648, 5.112, 17.769], [2.288, 7.948, 14.816], [8.174, 8.944, 21.763], [9.925, 10.058, 22.048], [8.178, 6.225, 21.562], [9.926, 0.924, 23.52], [9.917, 4.903, 19.965], [1.087, 6.348, 19.412], [6.428, 10.062, 22.05], [8.185, 3.695, 21.754], [2.929, 3.365, 23.564], [1.037, 1.057, 19.448], [6.418, 10.294, 20.036], [6.261, 3.146, 17.432], [9.744, 7.4, 19.315], [1.18, 6.226, 21.561], [6.433, 4.812, 22.039], [6.429, 0.927, 23.527], [1.177, 7.468, 23.15], [9.944, 10.16, 19.891], [4.679, 7.47, 23.15], [7.298, 9.354, 15.26], [9.924, 8.613, 23.575], [4.721, 8.426, 15.757], [10.052, 3.566, 18.302], [2.998, 5.295, 19.72], [8.192, 6.098, 19.463], [1.178, 2.222, 23.144], [2.928, 6.17, 23.517], [4.682, 3.694, 21.752], [2.928, 0.923, 23.517], [1.176, 0.975, 21.561], [6.798, 7.326, 18.815], [8.039, 1.018, 19.447], [8.175, 7.469, 23.152], [1.842, 7.841, 18.512], [2.878, 4.166, 17.647], [2.928, 10.057, 22.045], [6.136, 8.53, 17.281], [4.918, 6.106, 19.322], [4.496, 7.694, 18.194], [9.782, 2.165, 19.743], [4.195, 2.286, 17.787], [7.106, 4.188, 15.86], [4.686, 0.975, 21.563], [2.928, 8.612, 23.573], [4.8, 0.844, 19.368], [0.955, 5.069, 17.922], [8.176, 0.975, 21.564], [1.18, 3.695, 21.75], [6.425, 8.616, 23.579], [2.932, 4.809, 22.039], [9.929, 6.172, 23.519], [6.431, 3.369, 23.565], [3.785, 1.311, 13.953], [5.87, 4.98, 12.839], [9.607, 8.99, 18.45], [6.162, 1.794, 15.903], [10.384, 8.808, 16.792], [11.064, 3.116, 13.781], [8.516, 1.825, 14.174], [4.05, 0.804, 16.055], [8.338, 4.882, 13.651], [9.843, 3.765, 11.768], [3.051, 5.897, 16.682], [0.726, 7.163, 13.501], [8.311, 0.738, 16.063], [10.643, 0.148, 14.988], [9.197, 7.32, 14.574], [10.263, 1.466, 13.803], [6.92, 7.305, 13.392], [1.544, 2.791, 18.668], [4.108, 7.519, 13.652], [6.68, 3.046, 13.904]]}, "run_times": ["melt and quench of 2 cells with the learned potential PET-MAD, 64 runs (164 atoms): 2,820 to 4,438 s each on 4 vCPUs (AMD EPYC, Intel Xeon).", "r²SCAN relaxation in VASP, 128 runs (164 atoms): 998 to 4,667 s each on 16 vCPUs (AMD EPYC, Intel Xeon).", "HSE06 single point in VASP, 4 runs (164 atoms): 1,735 to 1,908 s each on 16 vCPUs (AMD EPYC, Intel Xeon)."]}